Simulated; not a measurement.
{"film": "amorphous In–Ga–Zn oxide (In:Ga:Zn = 2:3:1)", "defect": "an oxygen vacancy", "method": "Plane-wave PAW DFT in VASP 6.6.1, with the potentials In_d, Ga_d_GW, Zn, O and H, at 450 eV, in a periodic amorphous cell of about 72 metal atoms, made self-consistent at the one k-point (¼, ¼, ¼). Each run begins with a rough one in PBEsol, which in a charged cell gives a BRMIX warning, as it starts from neutral atoms. Every run is a single point at a structure that r²SCAN relaxed in our DFT code, in a cell that a learned potential had quenched. A defect's structure is a minimum from a search about one site. It needn't be the lowest there, nor its charge the stable one. The cell has one defect for about 100 O, and a uniform background cancels any charge. Its O are matched to the perfect film's by the least movement, which also names any vacant site, and a distance from the defect is from the nearest of that site and its H. r²SCAN and LAK are meta-GGAs, and HSE06 is a screened hybrid. A quadrupole coupling, as NMR sees it, is C_Q = eQV_zz/h, where V_zz is the largest principal value in size of the electric field gradient at the nucleus, with the atoms at rest and no spin. η is that tensor's asymmetry, from 0 to 1, and near 1 the sign of C_Q means little. Q is 2.85783 for ²H, −25.58 for ¹⁷O, 772 for ¹¹⁵In, 107 for ⁷¹Ga and 122 for ⁶⁷Zn, in mb (Pyykkö, Mol. Phys. 116, 1328, 2018), the last good to 8%. The cores are frozen, so their polarisation is left out. The atoms described are any H, any hydroxyl's O, the nearest metal to any H on metal and, where electrons are trapped, the nearby metal or pair of metals whose spheres gain most s electrons in r²SCAN. Beside an H, those must also match the metals that hold the electrons in our DFT code. If that leaves no O or no metal, the most changed one is added, which is that within 4 Å whose 1s level the defect moves most, up or down. In, Ga and Zn count as bonded to O within 2.65, 2.35 and 2.5 Å, and to H within 2.45, 2.2 and 2.25, and H to O within 1.3.", "film's_making": "The film is modelled by 8 cubic, periodic and stoichiometric cells of 174 atoms, with no surface and no hydrogen of their own. A learned potential cooled each from a melt, at 10 K/ps from 1,900 to 700 K, at no pressure. r²SCAN relaxed the cells to zero pressure, though a cube keeps a shear stress of about 1 GPa, and aged them: it put a vacancy (neutral, and +2) or a proton at each O, or a hydride beside each metal atom, relaxed, undid that and relaxed again, and kept any form that was over 0.04 eV lower with no O–O or metal–metal bond. A wider search can still find lower ones. A sputtered or ALD film isn't made so, and its structure may differ.", "known_errors": "Against PySCF's r²SCAN with all electrons in 11 small molecules, the gradients at In, Ga and Zn were on average 10 to 12% too small with the usual potentials, and 2 to 4% with semicore ones, which free the next s and p shells. With either they were about 4% too small at O, and 3% too large at H. In four cells of amorphous InGaZnO₄, semicore potentials raised In's by 10%, Ga's by 9% and Zn's by 4%. No value here is corrected for that. In five defects' cells with the usual potentials, a cutoff of 600 eV or four k-points moved an element's in r²SCAN by under 1% on average. No larger cell was tried, and no second code has repeated a film.", "lab_check": "Against seven measured couplings of Zn, Ga and O in crystalline oxides and hydroxides, r²SCAN's median miss was 20%, which misses our bar of 15%, LAK's 20% and HSE06's 18%. r²SCAN's were 20 to 26% too small at three Ga, 43% at the one Zn, and up to 17% too large at three O. With semicore potentials, which we tried afterwards, its median miss was 18%. We found none at In or H, or in a film.", "series": "Quadrupole couplings: oxygen vacancies in amorphous In–Ga–Zn oxide (In:Ga:Zn = 2:3:1)", "cell": {"name": "cell 4, site 146", "atoms_with_no_defect": "In24 Ga36 Zn12 O102", "side_Å": 13.04, "film's_density_g/cm³": 5.81}, "charge": "0", "metals_about_the_vacant_site_in_the_perfect_film": "In2Ga2", "atoms_within_4_Å_of_the_defect_or_described_below,_by_their_numbers_in_this_cell,_xyz_in_Å": "the vacant site: 0.00 0.00 0.00; Ga 59: 1.40 0.00 -0.76; In 23: -0.61 -1.82 0.69; In 17: 0.12 1.41 1.67; Ga 47: -1.95 0.63 -0.80; O 124: -1.91 1.24 1.12; O 112: 2.46 -0.09 0.78; O 87: -2.42 -1.20 -0.32; O 103: -1.31 -0.24 -2.44; O 78: -1.27 2.32 -1.35; O 144: 1.99 -1.53 -1.76; O 142: 2.35 1.61 -1.35; O 134: 0.45 0.03 3.22; O 102: -1.86 -1.50 2.36; O 91: 1.00 -2.88 1.56; O 160: 0.91 3.17 0.99; Zn 65: 2.49 -1.64 1.87; O 76: -0.40 -3.04 -2.48; Ga 56: 2.38 3.17 -0.19; Ga 34: -1.26 -0.49 3.74; O 143: -1.16 -3.80 0.16", "nuclei": [{"nucleus": "¹⁷O of atom 124", "is": "the most changed O within 4 Å", "neighbours_(and_how_many_O_each_metal_has)": "Ga at 2.02 Å (5 O), In at 2.11 Å (4 O), In at 2.14 Å (5 O)", "from_the_defect_Å": 2.54, "in_the_perfect_film": "In at 2.09 Å (5 O), In at 2.09 Å (5 O), Ga at 2.09 Å (6 O)", "moved_from_there_Å": 0.15, "in_the_perfect_film_in_r²SCAN": {"C_Q_MHz": 4.26, "η": 0.3}, "C_Q_MHz": {"r²SCAN": 5.19, "LAK": 4.84, "HSE06": 5.39}, "η": {"r²SCAN": 0.37, "LAK": 0.34, "HSE06": 0.39}}, {"nucleus": "⁷¹Ga of atom 59", "is": "a metal with a share of the trapped electrons", "neighbours": "O at 1.87, 1.92 and 1.96 Å; nearest metal In at 3.07 Å", "from_the_defect_Å": 1.59, "in_the_perfect_film": "O at 1.84, 1.86, 1.86 and 1.87 Å; nearest metal Ga at 3.02 Å", "moved_from_there_Å": 0.27, "s_electrons_gained_in_r²SCAN": 0.09, "in_the_perfect_film_in_r²SCAN": {"C_Q_MHz": 7.9, "η": 0.39}, "C_Q_MHz": {"r²SCAN": 7.6, "LAK": 8.3, "HSE06": 7.9}, "η": {"r²SCAN": 0.66, "LAK": 0.74, "HSE06": 0.63}}, {"nucleus": "¹¹⁵In of atom 23", "is": "a metal with a share of the trapped electrons", "neighbours": "O at 2.12, 2.12, 2.13 and 2.16 Å; nearest metal Ga at 3.07 Å", "from_the_defect_Å": 2.04, "in_the_perfect_film": "O at 2.08, 2.09, 2.10, 2.15 and 2.20 Å; nearest metal Ga at 3.13 Å", "moved_from_there_Å": 0.17, "s_electrons_gained_in_r²SCAN": 0.05, "in_the_perfect_film_in_r²SCAN": {"C_Q_MHz": -187, "η": 0.76}, "C_Q_MHz": {"r²SCAN": -161, "LAK": -155, "HSE06": -170}, "η": {"r²SCAN": 0.58, "LAK": 0.67, "HSE06": 0.61}}], "other_atoms_within_4_Å": {"columns": "the atom (and its neighbours), its distance from the defect in Å, C_Q in MHz in the perfect film in r²SCAN, the same here in r²SCAN, LAK and HSE06, and η here in r²SCAN", "rows": ["In 17 (4 O, was 5 O) 2.19 250 319 312 334 0.78", "Ga 47 (5 O, was 6 O) 2.20 -11.2 17.8 18.0 18.3 0.73", "O 112 (InGaZn) 2.59 3.77 2.60 2.36 2.74 0.65", "O 87 (In3Ga) 2.72 -0.77 0.51 0.52 0.47 0.61", "O 103 (InGa2) 2.77 4.17 3.67 3.47 3.87 0.60", "O 78 (Ga3) 2.97 4.17 4.62 4.40 4.75 0.81", "O 144 (Ga3) 3.06 6.28 6.20 5.83 6.43 0.08", "O 142 (Ga3) 3.15 5.65 5.29 4.99 5.51 0.53", "O 134 (In2Ga) 3.25 3.37 3.52 3.34 3.62 0.37", "O 102 (In2Ga) 3.36 4.51 4.76 4.42 4.96 0.26", "O 91 (InGa2Zn) 3.43 -2.81 -2.86 -2.69 -2.95 0.55", "O 160 (In2Ga) 3.44 6.24 6.16 5.79 6.40 0.32", "Zn 65 (4 O) 3.52 28.7 28.6 29.0 29.2 0.73", "O 76 (InGa2) 3.95 5.73 5.80 5.45 6.02 0.42", "Ga 56 (5 O) 3.97 19.7 17.7 17.8 18.3 0.38", "Ga 34 (4 O) 3.98 19.6 19.5 19.4 20.2 0.52", "O 143 (InGa2) 3.98 4.60 4.70 4.39 4.89 0.41"]}, "run_times": ["r²SCAN ground state, with core levels and field gradients, in VASP, 2 runs (173 to 174 atoms): 665 to 802 s each on 16 vCPUs (AMD EPYC, Intel Xeon).", "LAK ground state, with core levels and field gradients, in VASP (173 atoms): 743 s on 16 vCPUs (Intel Xeon).", "HSE06 ground state, with core levels and field gradients, in VASP (173 atoms): 3,468 s on 16 vCPUs (AMD EPYC)."]}